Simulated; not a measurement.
{"formula": "CuO", "space_group": "P4_2/mmc", "property": "the phonon spectrum, its stability, and the vibrational entropy and zero-point energy", "method": {"name": "harmonic phonons, starting from the crystal as relaxed in r²SCAN", "program": "dft", "settings": {"functional": "PBEsol"}, "run_in": "PBEsol", "as_run": ["The crystal was first relaxed again in that method, from 10.76 to 10.67 Å³ per atom. There it has lost its gap and its moments, so these are the phonons of another electronic state."], "by_quantity": ["standard entropy: PBEsol, harmonic, at 298 K, on the crystal relaxed again in that", "heat capacity: PBEsol, harmonic, at constant volume, at 298 K, on the crystal relaxed again in that", "highest phonon at Γ without LO–TO splitting: PBEsol, harmonic, on the crystal relaxed again in that"], "in_general": "Force constants come from frozen waves, after relaxing the crystal again if the functional is another, and the LO–TO splitting from Born charges. Anharmonicity is left out, so a structure that heat keeps stable can have imaginary modes. Soft modes depend strongly on the cell, and therefore on the functional. Nine in ten simple crystals' entropies lie within 6% of measured ones (76 tests; CRC Handbook; Robie and Hemingway, 1995). The DFT code gives the forces and Born charges. Our own scripts find the force constants and frequencies at the calculated wavevectors. phonopy interpolates between them, and the scripts sum over its modes."}, "notes": ["Dispersion: every mode's frequency in cm⁻¹ along three lines from Γ, in the reciprocal axes of the conventional cell, up to the wave that doubles the primitive cell. A point with * is interpolated."], "structure": {"cell": {"a": 2.894, "c": 5.141}, "sites": [["Cu", "2c", 0, 0.5, 0], ["O", "2e", 0, 0, 0.25]], "relaxed_in": "r²SCAN", "starting_structure": "a measured one from the Crystallography Open Database"}, "values": {"has_no_imaginary_phonon_by_PBEsol": true, "lowest_optical_phonon_at_Γ_(negative_if_imaginary)_by_PBEsol_in_cm⁻¹": 175, "highest_phonon_at_Γ_without_the_LO_shift_by_PBEsol_in_cm⁻¹": 539, "lowest_phonon_among_the_waves_that_double_the_cell_(negative_if_imaginary)_by_PBEsol_in_cm⁻¹": 39, "most_imaginary_phonon_(negative_or_0_if_there_is_none)_by_PBEsol_in_cm⁻¹": 0, "top_of_the_phonon_spectrum_by_PBEsol_in_cm⁻¹": 631, "mean_phonon_frequency_by_PBEsol_in_cm⁻¹": 307, "ratio_of_the_lowest_phonon_gap's_upper_edge_to_its_lower_(1_if_there_is_no_gap)_by_PBEsol": 1, "zero-point_energy_by_PBEsol_in_meV_per_atom": 57.0, "vibrational_entropy_at_298_K_by_PBEsol_in_J/(K·mol_of_atoms)": 22.2, "harmonic_heat_capacity_at_298_K_by_PBEsol_in_J/(K·mol_of_atoms)": 20.3}, "notes_on_the_results": {"notes": ["Harmonic phonons with PBEsol, by frozen waves at 10 distinct wavevectors, interpolated by phonopy from a superlattice that is at least 11 Å across. The softest waves were calculated again with more k-points. The crystal was first relaxed again in that method, from 10.76 to 10.67 Å³ per atom. There it has lost its gap and its moments, so these are the phonons of another electronic state. The electrons are smeared by 0.15 eV, which weakens any anomaly that comes from the Fermi surface.", "Structure in PBEsol: {\"group\": \"P4_2/mmc\", \"cell\": {\"a\": 2.896, \"c\": 5.089}, \"sites\": [[\"Cu\", \"2c\", 0, 0.5, 0], [\"O\", \"2e\", 0, 0, 0.25]]} Neighbours: Cu has 4 O at 1.93 Å and 4 Cu at 2.90 Å [CuO₄ square, angles 83 to 97°]. O has 4 Cu at 1.93 Å.", "Stability: no mode is imaginary at the wavevectors that were calculated, and the interpolation finds none between them, though it can miss a weak instability to a uniform strain.", "At Γ the optical modes are at 175 (×2), 293, 308 (×2), 478 (×2), 516 and 539 cm⁻¹. The whole spectrum's top is 631 cm⁻¹.", "On the zone's boundary, where a wave doubles the cell, the lowest mode at each point is 39 cm⁻¹ at Z, 62 cm⁻¹ at X, 79 cm⁻¹ at R, 106 cm⁻¹ at M and 131 cm⁻¹ at A. The softest has 66% of its kinetic energy on Cu and 34% on O, and moves the atoms mostly perpendicular to c. O moves furthest.", "The spectrum has no gap wider than 6 cm⁻¹.", "The mean frequency is 307 cm⁻¹. By element it is 205 for Cu and 409 for O. At 298 K the root-mean-square displacement along one axis, averaged over all directions, is 0.091 Å for Cu and 0.098 Å for O.", "The zero-point energy is 57.0 meV per atom, and the vibrational free energy, with it, is 25 meV per atom at 298 K, −71 at 600 K and −255 at 1000 K. At 298 K the entropy is 22.2 and the heat capacity at constant volume 20.3 J/(K·mol of atoms), which is 81% of 3R. These leave out anharmonicity, thermal expansion and the electrons' part.", "Along (ζ, 0, 0), ζ = 0: 0 (×3), 175 (×2), 293, 308 (×2), 478 (×2), 516, 539; ζ = 1/8*: 15, 24, 79, 171, 184, 271, 314, 342, 467, 475, 511, 550; ζ = 1/4*: 33, 61, 118, 159, 220, 242, 328, 392, 453, 466, 496, 569; ζ = 3/8*: 52, 111, 127, 143, 207, 264, 342, 437, 445, 459, 476, 587; ζ = 1/2: 62, 128, 134, 161, 165, 283, 348, 442, 456, 460, 461, 595.", "Along (ζ, ζ, 0), ζ = 0: as above; ζ = 1/8*: 36, 67, 95, 174, 186, 257, 335, 350, 457, 471, 505, 559; ζ = 1/4: 86, 103, 142, 183, 220, 240, 382, 406, 428, 450, 477, 591; ζ = 3/8*: 107, 140, 150, 189, 200, 306, 390, 406, 418, 453, 463, 620; ζ = 1/2: 106, 151, 174 (×2), 207, 337, 370, 399 (×2), 471 (×2), 631.", "Along (0, 0, ζ), ζ = 0: as above; ζ = 1/8*: 7 (×2), 62, 165 (×2), 289, 319 (×2), 475 (×2), 516, 539; ζ = 1/4*: 18 (×2), 121, 140 (×2), 276, 344 (×2), 467 (×2), 518, 536; ζ = 3/8*: 31 (×2), 116 (×2), 174, 253, 370 (×2), 454 (×2), 522, 532; ζ = 1/2: 39 (×2), 104 (×2), 219 (×2), 383 (×2), 446 (×2), 526 (×2)."]}, "run_times": {"this_calculation": ["PBEsol single point, 3 runs: from 6 s (8 atoms, 120 k-points, spin-polarised) to 15 s (4 atoms, 7,840 k-points) on 4 vCPUs (AMD EPYC), summing to 30 s.", "PBEsol single point, 26 runs: from 8 s (4 atoms, 4,000 k-points) to 82 s (16 atoms, 1,000 k-points) on 16 vCPUs, summing to 15 min.", "PBEsol relaxation, 4 runs (8 atoms): from 10 s (480 k-points, 8 steps) to 18 s (1,125 k-points, 6 steps) on 16 vCPUs, summing to 56 s.", "phonopy, phonon spectrum and thermal properties from given force constants (4 atoms): 2 s on 4 vCPUs (Intel Xeon).", "phonopy, phonon dispersion from given force constants (4 atoms): 2 s on 4 vCPUs (Intel Xeon).", "Together these used 4.4 vCPU-hours."]}}